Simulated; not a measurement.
{"formula": "PaIBr3", "space_group": "C2/m", "property": "relaxed structure and formation energy", "method": {"name": "r²SCAN+rVV10", "program": "dft", "known_error": "On compounds of Pa to Cm in our tests, with or without rVV10, it missed over 50 measured formation enthalpies by 0.07 to 0.08 eV per atom and 147 volumes by 2.2% on average. Its competing phases and elements may have used any of our builds. Put on one zero, their energies agreed within 0.13 meV per atom in nine of ten, but about one magnetic run in fifty ended in another state."}, "notes": ["The values with spin–orbit coupling rest on a further run, with no atom moved and the spins started along c. All the others leave it out. With Pa to Cm we haven't tested the coupling's effect on the formation energy against measurement, and it can differ much between functionals and between programs.", "The hull is built from a list of measured and predicted phases of these elements, in the same method. Most of those were relaxed by a learned potential and then loosely by DFT, which in a few left the potential's cell as it was.", "In our tests the cohesive energies of Th to Cm missed by up to 1 eV per atom.", "A label such as Br1 counts that element's sites, in the structure's order.", "Our list of phases has no other structure of this formula, so none was compared.", "Few compounds of Pa have been made, so a missing competing phase is likelier than usual.", "A partly filled 5f shell has several states in r²SCAN, and a calculation can end in one that is up to 0.1 eV per atom above the lowest, with another gap and another ranking of the magnetic orders. An order of the 5f electrons can distort a crystal far more here than it really does: in our tests it strained a cubic one by 3.5%.", "The moments on protactinium are the spins alone, without the orbital moment, which opposes the spin and is usually as large or larger. The real moments on protactinium, and their order, may be quite different, or they may vanish.", "Protactinium has no stable isotope, so this crystal is radioactive.", "With spin–orbit coupling a gap in r²SCAN+rVV10 is usually too narrow, so it needn't be nearer the real one than the gap without.", "r²SCAN+rVV10 can choose the wrong magnetic order, or give one to a crystal that really has none."], "caution": "Some of these results are doubtful; see the notes after them.", "values": {"formation_energy_eV_per_atom": -1.484, "energy_above_hull_meV_per_atom": 62, "cohesive_energy_eV_per_atom": 4.04, "band_gap_eV": 0.89, "gap_is_direct": true, "least_direct_gap_eV": 0.89, "density_g_per_cm3": 5.18, "volume_Å3_per_atom": 38.33, "magnetic_order": "antiferromagnetic", "kind_of_order_is_decided_in_this_method": false, "net_moment_μB_per_formula_unit": 0.0, "formation_energy_with_spin_orbit_eV_per_atom": -1.477, "band_gap_with_spin_orbit_eV": 0.7, "dimensions_of_bonding": 1, "is_polar": false, "nearest_neighbours_Å": {"Pa–Br": 2.7, "Pa–I": 3.1}, "neighbours": {"Pa": "4 Br (2 at 2.70 and 2 at 2.90 Å) and 2 I at 3.10 Å [PaBr₄I₂ octahedron, angles 85 to 95°]", "I": "2 Pa at 3.10 Å (91° apart)", "Br1": "2 Pa at 2.90 Å (99° apart)", "Br2": "1 Pa at 2.70 Å"}, "lowest_mixture_of_other_formulas": [{"formula": "PaBr4", "space_group": "I4_1/a", "share_of_atoms": 0.75, "formation_energy_eV_per_atom": -1.688, "structure_is_by_analogy": true}, {"formula": "PaI4", "space_group": "P2_1/c", "share_of_atoms": 0.25, "formation_energy_eV_per_atom": -1.122, "structure_is_by_analogy": true}], "energy_above_that_mixture_meV_per_atom": 62}, "structure": {"cell": {"a": 13.068, "b": 8.843, "c": 9.264, "beta": 134.27}, "sites": [["Pa", "4e", 0.25, 0.25, 0], ["I", "4i", 0.0186, 0, 0.7809], ["Br", "4i", 0.4493, 0, 0.1761], ["Br", "8j", 0.2322, 0.2579, 0.692]], "relaxed_in": "r²SCAN+rVV10", "before_relaxation": {"source": "a calculated one from the Alexandria database", "space_group": "Imma", "cell": {"a": 8.7, "b": 9.803, "c": 10.721}, "sites": [["Pa", "4c", 0.25, 0.25, 0.25], ["I", "4e", 0, 0.25, 0.0427], ["Br", "4e", 0, 0.25, 0.4279], ["Br", "8g", 0.25, 0.5254, 0.25]]}}, "notes_on_the_results": {"notes": ["DFT reaches this structure both by itself and after a learned potential has taken the relaxation's first steps. No distortion of lower symmetry was looked for, except any that an order of spins or orbitals brings, so the crystal may be unstable against one.", "The crystal's relaxation began in space group Imma with 10 atoms in the primitive cell, and didn't keep that symmetry.", "Through its 2 I and 4 Br, Pa shares edges with 2 Pa.", "The strongest bonds, judged by their lengths, form chains, and the shortest contact between those is I–Br at 3.87 Å.", "The formation energy is relative to tetragonal Pa, solid I₂ and solid Br₂.", "The PaBr₄ in the mixture lies 4 meV per atom below a measured form, which is in space group I4_1/amd (COD 1527192).", "The magnetic order is undecided, since the lowest states are too close to rank with confidence.", "The gap depends on the order: in r²SCAN+rVV10 and on the same k-points, another state, with a net moment of 1.0 μB per formula unit, has a gap that is 0.17 eV narrower.", "The band gap is direct, at the zone-boundary point k = (0.5, 0.5, 0). The conduction bands are as low at a point near k = (0.21, 0.48, −0.13), to within 0.01 eV. r²SCAN puts the filled 5f levels of protactinium too high and the empty ones too low, so the real gap may be much wider than r²SCAN's, as it was by 1.5 to 2 eV in our tests of three dioxides. Here k is in the reciprocal axes of the conventional cell.", "Spin–orbit coupling changes the gap by at most a third, and on average narrows the direct gaps by under a third of the least one, so the bands are taken not to be inverted by it."]}, "run_times": {"relaxation_and_ground_state": ["The learned potential PET-MAD, first guess at the structure, which DFT may not use (10 atoms): 14 s on 4 vCPUs (Intel Xeon).", "r²SCAN+rVV10 single point (10 atoms, 3×3×3 k-mesh, spin-polarised): 1.7 min on 4 vCPUs (Intel Xeon).", "r²SCAN+rVV10 relaxation, 10 runs (spin-polarised): from 13 s (10 atoms, 3×3×3 k-mesh, 2 steps) to 2.3 min (20 atoms, 64 k-points, 7 steps) on 16 vCPUs (Intel Xeon), summing to 11 min.", "r²SCAN+rVV10 single point, 15 runs (spin-polarised): from 11 s (20 atoms, 16 k-points, light settings) to 39 s (10 atoms, 105 k-points) on 16 vCPUs (Intel Xeon), summing to 4.7 min.", "r²SCAN+rVV10 single point, 6 runs (10 atoms): from 8 s (32 k-points, light settings) to 30 s (48 k-points, spin-polarised, light settings) on 4 vCPUs (Intel Xeon), summing to 1.9 min.", "r²SCAN+rVV10 single point with band energies, 3 runs (10 atoms, spin-polarised): from 9 s (32 k-points, bands at 18 k-points) to 2.1 min (105 k-points, bands at 182 k-points) on 16 vCPUs, summing to 2.9 min.", "r²SCAN+rVV10+SOC single point with band energies, 2 runs (10 atoms, 32 k-points): 50 s (bands at 18 k-points) and 54 s (with a search for the band edges over many further k-points) on 16 vCPUs (Intel Xeon).", "Together these used 5.6 vCPU-hours."]}}